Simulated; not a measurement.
{"formula": "SrB2S4", "space_group": "Cccm", "property": "refractive index and optical absorption", "method": {"name": "r²SCAN by independent particles, moved to HSE06's gap, without excitons, local fields, phonons or spin–orbit coupling", "program": "dft", "known_error": "In our tests on 54 crystals with direct gaps over 1.2 eV, it missed the refractive index measured below the gap by 3% on average, while Abbe numbers were about a quarter too high, and absorption near the edge was often only half the measured."}, "notes": ["The onsets share the error of HSE06's gap. In our tests on 150 semiconductors to which it gave 1 to 4 eV, HSE06 missed the measured gap by 0.3 eV on average, and was up to about 1 eV too narrow in ionic ones.", "Coordinates of k are in the reciprocal axes of the conventional cell.", "The remaining notes are on the crystal's structure and ground state.", "The gap in r²SCAN is typically 20 to 30% too narrow, by our tests."], "values": {"refractive_index_at_long_wavelengths": 2.16, "electronic_permittivity": 4.67, "refractive_index_at_589_nm": 2.22, "refractive_index_at_589_nm_by_polarisation": {"along a": 2.32, "along b": 2.17, "along c": 2.17}, "birefringence_at_long_wavelengths": 0.138, "birefringence_at_589_nm": 0.153, "abbe_number": 27, "onset_of_direct_absorption_at_1_per_μm_eV": 4.62, "onset_above_band_gap_eV": 1.16, "onset_of_direct_absorption_at_10_per_μm_eV": 4.92, "direct_absorption_at_589_nm_per_μm": 0, "efficiency_of_an_ideal_solar_cell_0.5_μm_thick_by_direct_absorption_percent": 0.0}, "structure": {"cell": {"a": 5.201, "b": 10.26, "c": 10.288}, "sites": [["Sr", "4a", 0, 0, 0.25], ["B", "8l", 0.0002, 0.2534, 0], ["S", "8k", 0.25, 0.25, 0.1395], ["S", "8l", 0.2457, 0.8897, 0]], "relaxed_in": "r²SCAN", "starting_structure": "a calculated one from the Alexandria database"}, "ground_state": {"method": "r²SCAN", "program": "dft", "energy_above_hull_meV_per_atom": 0, "magnetic_order": "none"}, "notes_on_the_results": {"notes": ["Every transition is moved up by 0.74 eV, which makes the least direct gap 3.49 eV, as in HSE06. The band gap in HSE06 is 3.46 eV, and without phonons nothing is absorbed between the two.", "The transition across r²SCAN's least direct gap, at the zone-boundary point k = (0, 1, 0), is forbidden or nearly so: its Kane energy 2|p|²/m is under 0.01 eV. The first transition at that point whose mean Kane energy is 1 eV or more lies 2.43 eV higher.", "Direct absorption that is under 1 per μm, but can still matter in a thick piece, begins at the least direct gap of 3.49 eV.", "The polarisations' onsets lie close together: their spread, from where one reaches 1 per μm to where all do, is 0.05 eV.", "Up to 10 eV, the mean ε₂, smoothed by 0.1 eV, has a peak of 9.1 at 7.9 eV."]}, "run_times": {"this_property": ["HSE06 single point with band energies (14 atoms, 75 k-points, bands at 4 k-points): 16 s on 16 vCPUs (AMD EPYC).", "r²SCAN single point with independent-particle optics (14 atoms, 81 k-points, 104 bands, k·p interpolation between the k-points): 45 s on 4 vCPUs (AMD EPYC).", "r²SCAN single point with independent-particle optics (14 atoms, 81 k-points, 1 k-point for the optics, 36 empty bands): 13 s on 4 vCPUs (AMD EPYC).", "Together these used 8.1 vCPU-minutes."]}}